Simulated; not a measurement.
{"formula": "C32H30S2", "space_group": "P-1", "property": "refractive index and optical absorption", "method": {"name": "r²SCAN+rVV10 by independent particles, moved to HSE06's gap, without excitons, local fields, phonons or spin–orbit coupling", "program": "dft", "known_error": "In our tests on three crystals of molecules or rare-gas atoms the refractive index was 6 to 9% too high, partly because their relaxed cells are denser than the measured ones."}, "notes": ["Local fields, which are strong in a molecule or a molecular ion, would lower the index most along its bonds, and can halve the birefringence.", "The onsets rest on HSE06's gap, which is too narrow in such crystals, and leave out excitons, which lower a real edge and so take back much of that error, or reverse it. In our two tests, that gap lay 0.3 and 0.4 eV above the measured edge of absorption.", "Coordinates of k are in the reciprocal axes of the conventional cell.", "The remaining notes are on the crystal's structure and ground state.", "In a crystal of molecules, the gap in r²SCAN+rVV10 was typically 35 to 45% narrower than by G₀W₀ in our tests."], "structure": {"cell": {"a": 7.268, "b": 7.485, "c": 11.974, "alpha": 78.04, "beta": 77.63, "gamma": 79.99}, "sites": [["C", "2i", 0.0082, 0.2302, 0.326], ["C", "2i", 0.0911, 0.4815, 0.847], ["C", "2i", 0.101, 0.4671, 0.1614], ["C", "2i", 0.125, 0.885, 0.1581], ["C", "2i", 0.148, 0.3236, 0.2508], ["C", "2i", 0.1812, 0.7218, 0.6864], ["C", "2i", 0.2305, 0.576, 0.7724], ["C", "2i", 0.2508, 0.5588, 0.0779], ["C", "2i", 0.2618, 0.7333, 0.3356], ["C", "2i", 0.2796, 0.8492, 0.2277], ["C", "2i", 0.2826, 0.2398, 0.5649], ["C", "2i", 0.4023, 0.7065, 0.4022], ["C", "2i", 0.4174, 0.0912, 0.7452], ["C", "2i", 0.4219, 0.4629, 0.0394], ["C", "2i", 0.4356, 0.2056, 0.6363], ["C", "2i", 0.4436, 0.9339, 0.1875], ["H", "2i", -0.0011, 0.8257, 0.2078], ["H", "2i", 0.048, 0.1187, 0.394], ["H", "2i", 0.0837, 0.0325, 0.1299], ["H", "2i", 0.1296, 0.369, 0.9147], ["H", "2i", 0.1365, 0.6642, 0.3682], ["H", "2i", 0.1944, 0.1287, 0.5884], ["H", "2i", 0.1885, 0.3679, 0.5787], ["H", "2i", 0.2898, 0.7966, 0.6286], ["H", "2i", 0.2952, 0.2859, 0.261], ["H", "2i", 0.2937, 0.0197, 0.7779], ["H", "2i", 0.3417, 0.2547, 0.4721], ["H", "2i", 0.3779, 0.5351, 0.7818], ["H", "2i", 0.3847, 0.6164, 0.4861], ["H", "2i", 0.4394, 0.3148, 0.0693], ["H", "2i", 0.4625, 0.0217, 0.1026], ["S", "2i", 0.1972, 0.7948, 0.0221]], "relaxed_in": "r²SCAN+rVV10", "starting_structure": "a measured one from the Crystallography Open Database"}, "values": {"refractive_index_at_long_wavelengths": 1.88, "electronic_permittivity": 3.58, "refractive_index_at_589_nm": 2.02, "refractive_index_at_589_nm_by_polarisation": {"at 30° from b": 1.72, "at 45° from c": 1.96, "at 28° from a": 2.37}, "birefringence_at_long_wavelengths": 0.411, "birefringence_at_589_nm": 0.648, "abbe_number": 5.1, "onset_of_direct_absorption_at_1_per_μm_eV": 2.84, "onset_above_band_gap_eV": 0.02, "onset_of_direct_absorption_at_10_per_μm_eV": 2.85, "direct_absorption_at_589_nm_per_μm": 0, "efficiency_of_an_ideal_solar_cell_0.5_μm_thick_by_direct_absorption_percent": 4.7}, "ground_state": {"method": "r²SCAN+rVV10", "program": "dft", "energy_above_hull_meV_per_atom": 144, "magnetic_order": "none"}, "notes_on_the_results": {"notes": ["Every transition is moved up by 0.65 eV, which makes the least direct gap 2.84 eV, as in HSE06. The band gap in HSE06 is 2.82 eV, and without phonons nothing is absorbed between the two.", "The transition across r²SCAN+rVV10's least direct gap, at the zone-boundary point k = (0, 0.5, 0.5), is allowed: its Kane energy 2|p|²/m is 1.53 eV, as a mean over polarisations.", "Some polarisation reaches 1 per μm at 2.84 eV, but from 3.25 to 3.64 eV none does, and only at 3.72 eV do they all. The first polarisation lies at 33° from a and the last at 46° from b, 35° apart. In between, the strongest absorption falls back to 0.00 per μm, at 3.36 eV.", "Up to 10 eV, the mean ε₂, smoothed by 0.1 eV, has peaks of 4.9 at 3.0 eV, 1.1 at 4.3 eV and 5.3 at 5.7 eV.", "The mean indices, the absorption, its onsets and the efficiency are from n and k averaged over the three principal polarisations, whose permittivities are the eigenvalues of the complex tensor. The electronic permittivity is the mean of those eigenvalues in the static limit, and so needn't be the mean index squared.", "Sunlight (AM1.5G) offers 2.9 mA/cm² above the band gap of 2.82 eV, of which a film 500 nm thick on a mirror, with no reflection at its front, absorbs 2.1. With only the radiative loss of a perfect absorber with that gap, a film's efficiency would be 4.7%.", "At photon energies where a polarisation has a negative ε₁ and an ε₂ under 0.05, it reflects light and hardly absorbs it, so its k counts as zero in the absorption, the onsets and the efficiency. That holds for a uniform film, and for these smeared lines, which have no far tails. Lines with tails could absorb much of that light, and so could a film of very fine grains, unless all three ε₁ are negative. Counting that k would raise the efficiency from 4.7 to 5.6%.", "The remaining notes are on the crystal's structure and ground state.", "Its volume ends 5% smaller than in the measured structure from which it began. The calculation leaves out thermal and zero-point expansion."]}, "run_times": {"this_property": ["HSE06 single point with band energies (64 atoms, 18 k-points, bands at 6 k-points): 46 s on 32 vCPUs (Intel Xeon).", "r²SCAN+rVV10 single point with independent-particle optics (64 atoms, 32 k-points, 16-point k-mesh for the optics, 237 bands, k·p interpolation between the k-points): 54 s on 16 vCPUs (Intel Xeon).", "r²SCAN+rVV10 single point with independent-particle optics (64 atoms, 32 k-points, 1 k-point for the optics, 82 empty bands): 21 s on 16 vCPUs (AMD EPYC).", "Together these used 45 vCPU-minutes."]}}